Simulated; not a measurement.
{"formula": "Sc4Zn2InGa", "space_group": "R-3m", "property": "relaxed structure and formation energy", "method": {"name": "r²SCAN", "program": "dft", "known_error": "On alloys and other crystals with few anions or none in our tests, it missed measured formation enthalpies by 0.05 eV per atom and volumes by 1.5% on average. Its competing phases and elements may have used any of our builds. Put on one zero, their energies agreed within 0.13 meV per atom in nine of ten, but about one magnetic run in fifty ended in another state."}, "notes": ["A learned potential took the relaxation's first steps, and DFT finished it. No distortion of lower symmetry was looked for, except any that an order of spins or orbitals brings, so the crystal may be unstable against one.", "The hull is built from a list of measured and predicted phases of these elements, in the same method. Most of those were relaxed by a learned potential and then loosely by DFT, which in a few left the potential's cell as it was.", "In our tests the cohesive energies of 22 transition metals missed by 0.4 eV per atom on average, and a compound carries its elements' errors in proportion.", "The states at the Fermi level are averaged over about 0.1 eV.", "A label such as Sc1 counts that element's sites, in the structure's order.", "Our list of phases has no other structure of this formula, so none was compared."], "structure": {"cell": {"a": 4.792, "c": 23.459}, "sites": [["Sc", "6c", 0, 0, 0.1293], ["Sc", "6c", 0, 0, 0.3796], ["Zn", "6c", 0, 0, 0.2529], ["In", "3a", 0, 0, 0], ["Ga", "3b", 0, 0, 0.5]], "relaxed_in": "r²SCAN", "before_relaxation": {"source": "a calculated one from the Alexandria database", "space_group": "R-3m", "cell": {"a": 4.816, "c": 23.585}, "sites": [["Sc", "6c", 0, 0, 0.1292], ["Sc", "6c", 0, 0, 0.3796], ["Zn", "6c", 0, 0, 0.2527], ["In", "3a", 0, 0, 0], ["Ga", "3b", 0, 0, 0.5]]}}, "values": {"formation_energy_eV_per_atom": -0.509, "energy_above_hull_meV_per_atom": 12, "cohesive_energy_eV_per_atom": 3.55, "band_gap_eV": 0.0, "states_at_fermi_level_per_eV_per_atom": 0.68, "unenhanced_sommerfeld_coefficient_mJ_per_K2_per_mol_of_atoms": 1.61, "density_g_per_cm3": 5.29, "volume_Å3_per_atom": 19.44, "magnetic_order": "none", "dimensions_of_bonding": 3, "is_polar": false, "nearest_neighbours_Å": {"Sc–Ga": 2.82, "Sc–Zn": 2.88, "Sc–In": 2.97}, "neighbours": {"Sc1": "4 Zn (1 at 2.90 and 3 at 2.99 Å), 3 Ga at 2.90 Å, 1 In at 3.03 Å and 6 Sc (3 at 3.28 and 3 at 3.38 Å)", "Sc2": "1 Ga at 2.82 Å, 4 Zn (3 at 2.88 and 1 at 2.97 Å), 3 In at 2.97 Å and 6 Sc (3 at 3.38 and 3 at 3.52 Å)", "Zn": "8 Sc at 2.88 to 2.99 Å and 3 In at 3.35 Å", "In": "8 Sc (6 at 2.97 and 2 at 3.03 Å) and 6 Zn at 3.35 Å", "Ga": "8 Sc (2 at 2.82 and 6 at 2.90 Å) [cube]"}, "shortest_distances_of_other_pairs_Å": {"Zn–Ga": 3.43}, "lowest_mixture_of_other_formulas": [{"formula": "Sc3Zn2Ga", "space_group": "P-3m1", "share_of_atoms": 0.75, "formation_energy_eV_per_atom": -0.509, "structure_is_from": "Alexandria"}, {"formula": "ScIn", "space_group": "P4/mmm", "share_of_atoms": 0.25, "formation_energy_eV_per_atom": -0.556, "structure_is_from": "the Materials Project"}], "energy_above_that_mixture_meV_per_atom": 12}, "notes_on_the_results": {"notes": ["The formation energy is relative to hcp Sc (ferromagnetic in r²SCAN, unlike the real metal; the moments lower that metal by about 40 meV per Sc atom), hcp Zn, tetragonal In and α-Ga.", "No lower state came from starting with parallel or opposed spins. The first, coarse run had moments, which died in the relaxation."]}, "run_times": {"relaxation_and_ground_state": ["The learned potential PET-MAD, first guess at the structure, which DFT may not use (8 atoms): 10 s on 4 vCPUs (AMD EPYC).", "r²SCAN single point, 9 runs (8 atoms): from 8 s (64 k-points, spin-polarised) to 19 s (256 k-points, spin-polarised, light settings) on 4 vCPUs, summing to 2.1 min.", "r²SCAN single point, 2 runs (16 atoms, 128 k-points, spin-polarised, light settings): 8 to 9 s each on 16 vCPUs (AMD EPYC).", "r²SCAN relaxation, 2 runs (8 atoms, 256 k-points, spin-polarised, 5 steps): 13 to 17 s each on 16 vCPUs (AMD EPYC).", "r²SCAN single point with band energies (8 atoms, 256 k-points, bands at 154 k-points): 13 s on 4 vCPUs (AMD EPYC).", "Together these used 22 vCPU-minutes."]}}